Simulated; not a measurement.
{"formula": "SrRhPt2Ga4", "space_group": "R-3m", "property": "electric field gradients and quadrupole couplings", "method": {"name": "r²SCAN", "program": "dft", "known_error": "These runs use's own PAW data, which differ from the ground state's."}, "notes": ["The gradients are for atoms at rest. Vzz is the tensor's principal value of largest size. A coupling is the size of eQVzz/h, for the isotope's tabulated quadrupole moment Q (Stone, IAEA, INDC(NDS)-0833, 2021). A site's number counts its element's sites in the structure's order.", "Spin–orbit coupling is left out, which can move the gradients at and beside Pt. In our tests it moved some heavy elements' by next to nothing, and Bi's in Bi₂Se₃ by over half.", "We haven't compared a gradient at Pt with measurement, so the known error doesn't cover it."], "caution": "Some of these results are doubtful; see the notes after them.", "structure": {"cell": {"a": 4.247, "c": 28.158}, "sites": [["Sr", "3a", 0, 0, 0], ["Rh", "3b", 0, 0, 0.5], ["Pt", "6c", 0, 0, 0.2291], ["Ga", "6c", 0, 0, 0.1341], ["Ga", "6c", 0, 0, 0.4065]], "relaxed_in": "r²SCAN", "starting_structure": "a calculated one from the Alexandria database"}, "values": {"sites": {"Sr": {"Vzz_1e21_V_per_m2": 1.24, "asymmetry": 0.0, "isotope": "87Sr", "quadrupole_coupling_size_MHz": 9.14, "highest_NQR_line_MHz": 1.52}, "Rh": {"Vzz_1e21_V_per_m2": -0.82, "asymmetry": 0.0}, "Pt": {"Vzz_1e21_V_per_m2": 0.55, "asymmetry": 0.0, "Vzz_axis": "along c (towards a neighbouring Ga)"}, "Ga1": {"Vzz_1e21_V_per_m2": 6.77, "asymmetry": 0.0, "isotope": "69Ga", "quadrupole_coupling_size_MHz": 28.0, "highest_NQR_line_MHz": 14.0}, "Ga2": {"Vzz_1e21_V_per_m2": -3.02, "asymmetry": 0.0, "isotope": "69Ga", "quadrupole_coupling_size_MHz": 12.5, "highest_NQR_line_MHz": 6.25}}}, "ground_state": {"method": "r²SCAN", "program": "dft", "energy_above_hull_meV_per_atom": 100, "magnetic_order": "none"}, "notes_on_the_results": {"notes": ["By Löwdin's projections in the DFT code, Pt's d orbitals hold 8.99 electrons, and dxy + dx²−y² − (dxz + dyz)/2 − dz² is −0.07, with z along the axis of Vzz. These counts move charge from anions to cations, so they compare only between sites with like neighbours, and to about 0.03 electron. A positive imbalance makes Vzz more positive, but uneven p orbitals, which aren't counted, often outweigh it.", "The gradient at Pt is what is left of large parts that cancel.", "At Sr, Rh, Ga1 and Ga2, a coarser mesh of k-points may change the gradient by up to a quarter, or by 0.04 × 10²¹ V/m² where it is small."]}, "run_times": {"this_property": ["r²SCAN single point with electric field gradients (8 atoms, 3,267 k-points): 1.8 min on 4 vCPUs (Intel Xeon).", "r²SCAN single point with electric field gradients on a coarser k-mesh as a check (8 atoms, 1,350 k-points): 36 s on 4 vCPUs (Intel Xeon).", "r²SCAN single point (8 atoms, 722 k-points): 16 s on 4 vCPUs (AMD EPYC).", "Together these used 11 vCPU-minutes."]}}